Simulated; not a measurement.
{"formula": "Li2YbPuF8", "space_group": "I-4", "property": "relaxed structure and formation energy", "method": {"name": "r²SCAN", "program": "dft", "known_error": "On compounds of Pa to Cm in our tests, with or without rVV10, it missed over 50 measured formation enthalpies by 0.07 to 0.08 eV per atom and 147 volumes by 2.2% on average."}, "notes": ["The values with spin–orbit coupling rest on a further run, with no atom moved and the spins started along c. All the others leave it out. With Pa to Cm we haven't tested the coupling's effect on the formation energy against measurement, and it can differ much between functionals and between programs.", "The hull is built from a list of measured and predicted phases of these elements, in the same method. Most of those were relaxed by a learned potential and then loosely by DFT, which in a few left the potential's cell as it was.", "In our tests the cohesive energies of Th to Cm missed by up to 1 eV per atom.", "The density takes Pu's mass number as 244.", "The states at the Fermi level are averaged over about 0.1 eV.", "A label such as Li1 counts that element's sites, in the structure's order.", "The formation energy is relative to bcc Li, fcc Yb, distorted δ-Pu (not its usual form, antiferromagnetic in r²SCAN, unlike the real metal) and F₂ molecules.", "Our list of phases has no other structure of this formula, so none was compared.", "r²SCAN binds trivalent Yb too weakly, by about 0.6 eV for each Yb atom beyond its usual error, and divalent YbCl₂ by 0.4, in our tests against measurement. It also puts Yb's filled 4f levels too high, which narrows the gap of a compound of divalent Yb or closes it.", "A partly filled 5f shell has several states in r²SCAN, and a calculation can end in one that is up to 0.1 eV per atom above the lowest, with another gap and another ranking of the magnetic orders.", "The moments on plutonium are the spins alone, without the orbital moment, which opposes the spin and is usually as large or larger. The real moments on plutonium, and their order, may be quite different, or they may vanish. With five 5f electrons plutonium's real moment is about 1 μB at most, and with six it is zero, so a larger spin here doesn't mean a larger real moment.", "Plutonium has no stable isotope, so this crystal is radioactive.", "r²SCAN can give a metal moments that are too large, or that the real one lacks, and can choose the wrong order."], "caution": "Some of these results are doubtful; see the notes after them.", "structure": {"cell": {"a": 5.202, "c": 10.974}, "sites": [["Li", "2a", 0, 0, 0], ["Li", "2c", 0, 0.5, 0.25], ["Yb", "2b", 0, 0, 0.5], ["Pu", "2d", 0, 0.5, 0.75], ["F", "8g", 0.1685, 0.2743, 0.9189], ["F", "8g", 0.1591, 0.7753, 0.3347]], "relaxed_in": "r²SCAN", "before_relaxation": {"source": "a calculated one from the Alexandria database", "space_group": "I-4", "cell": {"a": 5.229, "c": 10.891}, "sites": [["Li", "2a", 0, 0, 0], ["Li", "2c", 0, 0.5, 0.25], ["Yb", "2b", 0, 0, 0.5], ["Pu", "2d", 0, 0.5, 0.75], ["F", "8g", 0.168, 0.2748, 0.911], ["F", "8g", 0.1751, 0.7764, 0.3355]]}}, "values": {"formation_energy_eV_per_atom": -3.845, "energy_above_hull_meV_per_atom": 0, "cohesive_energy_eV_per_atom": 5.13, "band_gap_eV": 0.0, "states_at_fermi_level_per_eV_per_atom": 0.91, "unenhanced_sommerfeld_coefficient_mJ_per_K2_per_mol_of_atoms": 2.14, "density_g_per_cm3": 6.52, "volume_Å3_per_atom": 12.37, "magnetic_order": "ferrimagnetic", "kind_of_order_is_decided_in_this_method": false, "net_moment_μB_per_formula_unit": 4.0, "formation_energy_with_spin_orbit_eV_per_atom": -3.848, "band_gap_with_spin_orbit_eV": 0.0, "states_at_fermi_level_with_spin_orbit_per_eV_per_atom": 0.91, "dimensions_of_bonding": 3, "is_polar": false, "nearest_neighbours_Å": {"Li–F": 1.9, "Yb–F": 2.27, "Pu–F": 2.32}, "neighbours": {"Li1": "4 F at 1.90 Å [LiF₄ tetrahedron, angles 103 to 124°]", "Li2": "4 F at 1.90 Å [LiF₄ tetrahedron, angles 104 to 121°]", "Yb": "8 F (4 at 2.27 and 4 at 2.31 Å) [YbF₈ triangular dodecahedron]", "Pu": "8 F (4 at 2.32 and 4 at 2.36 Å) [PuF₈ triangular dodecahedron]", "F1": "1 Li at 1.90 Å, 1 Yb at 2.27 Å and 1 Pu at 2.36 Å", "F2": "1 Li at 1.90 Å, 1 Yb at 2.31 Å and 1 Pu at 2.32 Å"}, "shortest_distances_of_other_pairs_Å": {"Li–Yb": 3.68, "Li–Pu": 3.68, "Li–Li": 3.78, "Yb–Pu": 3.78}, "lowest_mixture_of_other_formulas": [{"formula": "LiYbF4", "space_group": "I4_1/a", "share_of_atoms": 0.5, "formation_energy_eV_per_atom": -3.836, "structure_is_from": "the Materials Project"}, {"formula": "PuF3", "space_group": "P6_3cm", "share_of_atoms": 0.333, "formation_energy_eV_per_atom": -4.194, "structure_is_by_analogy": true}, {"formula": "LiF", "space_group": "Fm-3m", "share_of_atoms": 0.167, "formation_energy_eV_per_atom": -3.171, "structure_is_from": "the Materials Project"}], "energy_above_that_mixture_meV_per_atom": -1}, "notes_on_the_results": {"notes": ["DFT reaches this structure both by itself and after a learned potential has taken the relaxation's first steps. No distortion of lower symmetry was looked for, except any that an order of spins or orbitals brings, so the crystal may be unstable against one.", "Through its 4 F, each Li shares corners with 4 Yb and 4 Pu. Through its 8 F, Yb shares edges with 4 Pu, and corners with 8 Li. Through its 8 F, Pu shares edges with 4 Yb, and corners with 8 Li.", "The relaxed crystal is itself among the listed phases, one from OQMD.", "The magnetic order is undecided, since the runs disagree on how the lowest states rank.", "A distortion to a lower symmetry strains the crystal by up to 0.3% and shifts atoms by up to 0.03 Å, which is averaged out in the structure that is given. Before that averaging, half of Pu has 8 F at 2.31 to 2.40 Å and half has 8 F at 2.32 to 2.37 Å; Yb has 8 F at 2.25 to 2.32 Å.", "Any gap is under 0.05 eV. Its Fermi level lies less than 0.1 eV above a gap of about 0.8 eV, with 1 electron between them for every 12 atoms, and less than 0.1 eV below a gap of about 0.5 eV, with 1 hole between them for every 12 atoms. r²SCAN puts the filled 5f levels of plutonium too high and the empty ones too low, which can close a gap, and then makes its magnetic order unreliable. Such salts are usually insulators, so the real crystal may well have a gap."]}, "run_times": {"relaxation_and_ground_state": ["The learned potential PET-OMat, first guess at the structure, which DFT may not use (12 atoms): 7 s on 4 vCPUs (Intel Xeon).", "r²SCAN single point, 9 runs (12 atoms, spin-polarised): from 54 s (75 k-points) to 16 min (128 k-points, light settings) on 4 vCPUs (Intel Xeon), summing to 61 min.", "r²SCAN single point, 10 runs (spin-polarised): from 98 s (12 atoms, 75 k-points) to 36 min (12 atoms, 640 k-points) on 16 vCPUs (Intel Xeon), summing to 2.4 h.", "r²SCAN single point, 6 runs (24 atoms, spin-polarised): from 24 min (300 k-points) to 1.8 h (320 k-points) on 32 vCPUs, summing to 5.7 h.", "r²SCAN relaxation, with its SCF unconverged, 7 runs (spin-polarised): from 57 s (12 atoms, 245 k-points) to 29 min (24 atoms, 300 k-points) on 16 vCPUs, summing to 92 min.", "r²SCAN relaxation, 5 runs (12 atoms, spin-polarised): from 3.2 min (5×5×5 k-mesh, 5 steps) to 11 min (245 k-points, 4 steps) on 16 vCPUs, summing to 33 min.", "r²SCAN relaxation, 7 runs (spin-polarised): from 21 min (12 atoms, 600 k-points, 8 steps) to 2.7 h (24 atoms, 320 k-points, 7 steps) on 32 vCPUs, summing to 9.7 h.", "r²SCAN single point, with its SCF unconverged, 2 runs (24 atoms, 300 k-points, spin-polarised): 10 to 21 min each on 16 vCPUs.", "r²SCAN single point with band energies, 2 runs (12 atoms, 640 k-points, spin-polarised): 30 min (bands at 62 k-points) and 35 min (bands at 805 k-points) on 16 vCPUs (Intel Xeon).", "r²SCAN single point with density of states (12 atoms, 160 k-points, 1,280-point k-mesh for the density of states, spin-polarised): 6.1 min on 16 vCPUs (Intel Xeon).", "r²SCAN+SOC single point with density of states (12 atoms, 160 k-points, 1,280-point k-mesh for the density of states): 42 min on 16 vCPUs (Intel Xeon).", "Together these used 606 vCPU-hours."]}}